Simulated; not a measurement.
{"formula": "Bi2SeS2", "space_group": "Immm", "property": "lattice thermal conductivity", "of": {"temperature_K": 600}, "method": {"name": "the phonons' Boltzmann equation by relaxation times, with three-phonon and isotope scattering, and wave-like tunnelling between branches, on forces from r²SCAN+rVV10", "program": "The DFT code and phono3py 4.13, with our own scripts for the force constants", "known_error": "In our tests near 300 K, some in PBEsol, crystals that were too anharmonic for this method or had imaginary modes came out at 0.3 to 4 times the measured value."}, "notes": ["Se and S are ordered here on sites with like surroundings, over which a real sample may mix them at random. The conductivity is the ordered model's. Scattering by disorder is left out, so the disordered alloy's may be several times lower, above all where it mixes unlike masses.", "Wavevectors q are in the reciprocal axes of the conventional cell.", "The vibrations are calculated without spin–orbit coupling, which can shift them with such heavy atoms.", "The remaining notes are on the crystal's structure and ground state.", "The ground state's two gaps alone don't show whether spin–orbit coupling has inverted the bands.", "Without spin–orbit coupling, the gap in r²SCAN+rVV10 of a compound of Pb, Bi or Po can be far wider than the real one, as it is in PbTe and Bi₂Te₃.", "With spin–orbit coupling a gap in r²SCAN+rVV10 is usually too narrow, unless the bands are inverted, so it needn't be nearer the real one than the gap without."], "caution": "Some of these results are doubtful; see the notes after them.", "values": {"conductivity_W_per_m_K": null}, "structure": {"cell": {"a": 4.084, "b": 5.56, "c": 12.974}, "sites": [["Bi", "4i", 0, 0, 0.1607], ["Se", "2b", 0, 0.5, 0.5], ["S", "4j", 0.5, 0, 0.3082]], "relaxed_in": "r²SCAN+rVV10", "starting_structure": "a calculated one from the Open Quantum Materials Database"}, "ground_state": {"method": "r²SCAN+rVV10", "program": "dft", "energy_above_hull_meV_per_atom": 81, "magnetic_order": "none"}, "notes_on_the_results": {"notes": ["The conductivity isn't settled, since the fitted force constants give imaginary phonons, among them one of 7i cm⁻¹ at q = (1/2, 1/3, 0) (in the Brillouin zone of Immm), moving the atoms mostly along b, with 92% of its kinetic energy on Se, which may be the fit's error or a real instability.", "With the imaginary modes simply left out, phono3py gives 0.65 W/(m K) at 600 K, as a mean over directions, with principal values from 0.40 to 0.83. That is by relaxation times and tunnelling, and without four-phonon scattering. It may be far off, and counts as no value. In our test in DFT, five real crystals with modes of up to 110i cm⁻¹ came out at 0.3 to 1.9 times their measured conductivities.", "Its harmonic spectrum, by frozen waves, leaves it unsettled whether any mode is imaginary. The lowest came out at 7i cm⁻¹ at Γ.", "The remaining notes are on the crystal's structure and ground state.", "The crystal's relaxation began in space group Pnnm with 10 atoms in the primitive cell, and ended within 0.03 Å of the higher symmetry of space group Immm.", "Another structure of this formula, one built by analogy with a form of Bi₂Te₂Se, in space group R-3m, lies 39 meV per atom below the crystal."]}, "run_times": {"this_property": ["Drawing of randomly displaced supercells: 1 s on 4 vCPUs (AMD EPYC).", "r²SCAN+rVV10 single point, 96 runs: from 7 s (20 atoms, 18 k-points) to 20 s (30 atoms, 3×3×3 k-mesh) on 16 vCPUs (AMD EPYC), summing to 18 min.", "r²SCAN+rVV10 single point, 46 runs: from 14 s (20 atoms, 12 k-points) to 28 s (25 atoms, 2×2×2 k-mesh) on 4 vCPUs (AMD EPYC), summing to 15 min.", "r²SCAN DFPT permittivity and Born charges with their ground state (5 atoms, 160 k-points, 1,960-point k-mesh for the density and further k-points of its own for the field's response): 60 s on 16 vCPUs (AMD EPYC).", "phono3py, harmonic phonons, after a fit of force constants to given forces (5 atoms, 2,470 q-points): 11 s on 16 vCPUs (AMD EPYC).", "phono3py, phonon Boltzmann transport by relaxation times with three-phonon scattering, after a fit of force constants to given forces (5 atoms, 2,470 q-points): 4.4 min on 16 vCPUs (AMD EPYC).", "Together these used 7.1 vCPU-hours."]}}